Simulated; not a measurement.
{"formula": "Y4PtTeS2", "space_group": "P2/m", "property": "optical response and colour of a metal", "method": {"name": "r²SCAN", "program": "dft", "known_error": "In our tests on 21 metals, its reflectance near 633 nm missed the measured one by 4 percentage points in the median, but by 19 to 28 in copper, TiN and AuAl₂, and in an earlier test by 38 in VN."}, "notes": ["The spectrum is that of independent particles, without local fields or spin–orbit coupling. The free electrons' damping isn't calculated, but taken as 0.1 eV. The transitions between bands are smeared by 0.1 eV, and their lifetimes, which would smooth peaks and dips, are left out.", "A reflectance is a flat surface's at normal incidence, and the colour is that of its mirror reflection in daylight. They and ε are means over polarisations. The film is free-standing and has that mean ε, and the sunlight is AM1.5G. The sphere is far smaller than the wavelength, and a value for a range is a mean over photon energy. The dip is the lowest clear local minimum from 390 to 750 nm, and its place is only rough.", "The lowest plasmon is taken as the first energy at which ε₁ rises through zero with an ε₂ under 2, or under 5 if that zero is sharp. The strongest peak of energy loss can lie far higher. Over 8 eV ε₁ often grazes zero, so the plasmon can be many eV wide, and another zero could have counted. Its energy hasn't been tested against measurement."], "structure": {"cell": {"a": 7.127, "b": 4.001, "c": 7.156, "beta": 108.73}, "sites": [["Y", "2m", 0.2243, 0, 0.7267], ["Y", "2n", 0.231, 0.5, 0.251], ["Pt", "1a", 0, 0, 0], ["Te", "1e", 0.5, 0.5, 0], ["S", "1f", 0, 0.5, 0.5], ["S", "1g", 0.5, 0, 0.5]], "relaxed_in": "r²SCAN", "starting_structure": "a calculated one from the Alexandria database"}, "values": {"unscreened_plasma_energy_of_free_electrons_eV": 3.0, "least_unscreened_plasma_energy_over_polarisations_eV": 2.5, "polarisation_of_plasmon_and_onset": "in the direction in which the crystal conducts best", "lowest_plasmon_eV": 15.64, "interband_onset_eV": null, "reflectance_percent": {"450 nm": 27, "550 nm": 26, "633 nm": 32, "650 nm": 33}, "permittivity_at_633_nm": {"ε1": 1.5, "ε2": 5.9}, "dip_in_reflectance": {"wavelength_nm": 540, "reflectance_percent": 25}, "interband_ε2": {"0.5 eV": 39, "0.75 eV": 27, "1 eV": 19, "1.25 eV": 13, "1.5 eV": 7.5, "2 eV": 5.7, "3 eV": 6.1, "5 eV": 7.3}, "colour_CIELAB": {"L*": 59, "a*": 5, "b*": 1, "C*": 5}, "sunlight_absorbed_by_an_opaque_piece_percent": 57, "daylight_through_a_10_nm_film_percent": 57, "width_of_hyperbolic_range_eV": 0.0, "absorption_of_a_small_sphere_in_water_um2_per_um3": {"400 to 700 nm": 19, "700 to 1350 nm": 13}, "mean_interband_ε2_from_800_to_2500_nm": 20}, "ground_state": {"method": "r²SCAN", "program": "dft", "energy_above_hull_meV_per_atom": 83, "magnetic_order": "none"}, "notes_on_the_results": {"notes": ["The free electrons' plasma energy is 3.00 eV (3.3 at 37° from a, 3.2 along b and 2.5 at 18° from c). The plasmon is given for light polarised in the direction in which the crystal conducts best. That polarisation's ε₁ first rises through zero at 1.71 eV, but with an ε₂ of 6.8 that is too damped to count as a plasmon. The lowest zero that is sharp, or has little loss, is the plasmon at 15.64 eV.", "Up to 8 eV, the mean ε₂ of the transitions between bands has a local peak of 8.5 at 5.7 eV. For light polarised in the direction in which the crystal conducts best, the ε₂ of the transitions between bands is already over 1 at 0.3 eV, the lowest energy that is looked at, so no onset is given. A clear window, in which it stays under 1 just above the plasmon, is looked for only where the plasmon lies under 5 eV.", "At 633 nm, by axis, ε is −1.4 + 4.7i along b, 2.0 + 5.9i at 12° from a and 3.9 + 6.9i at 31° from c. Depending on the polarisation, the reflectance runs from 26 to 38%, a contrast of 13 points by the unrounded values.", "Between 0.5 and 5 eV, a small sphere of it in water absorbs with its most prominent peak at 1.91 eV, where its cross-section for each volume is 23 μm² per μm³ and ε is −2.0 + 5.1i for the polarisation that absorbs most. By 5 eV that cross-section has risen further, to 35. The sphere's plasmon needs ε₁ near −3.5 and a small ε₂.", "From 1.51 eV to 2.09 eV, ε₁ is negative for one polarisation and positive for another, and that is the widest of several such stretches. But to count as hyperbolic it has to be larger in size than ε₂ in both, and no such range is 0.05 eV wide. Within that stretch it comes nearest at 1.85 eV, where ε is −2.7 + 5.8i along b and 3.4 + 7.4i at 6° from c."]}, "run_times": {"this_property": ["r²SCAN single point with independent-particle optics (8 atoms, 324 k-points, 126 bands, k·p interpolation between the k-points): 3.0 min on 4 vCPUs (Intel Xeon)."]}}